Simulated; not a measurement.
{"formula": "AcPuN3", "space_group": "C2/m", "property": "refractive index and optical absorption", "method": {"name": "r²SCAN by independent particles, moved to HSE06's gap, without excitons, local fields, phonons or spin–orbit coupling", "program": "dft", "known_error": "We have no test on magnets, and in our tests on 54 other crystals with direct gaps over 1.2 eV, it missed the refractive index measured below the gap by 3% on average."}, "notes": ["Spin–orbit coupling, which is left out, splits a partly filled f shell, and may change the gap and this spectrum markedly.", "The onsets share the error of HSE06's gap. We have no test on such magnets, and in our tests on four magnetic dioxides of actinides HSE06 missed the measured gap by 0.3 eV on average.", "The remaining notes are on the crystal's structure and ground state.", "A partly filled 5f shell has several states in r²SCAN, and a calculation can end in one that is up to 0.1 eV per atom above the lowest, with another gap and another ranking of the magnetic orders.", "r²SCAN puts the filled 5f levels of plutonium too high and the empty ones too low, so the real gap may be much wider than r²SCAN's.", "The ground state's two gaps alone don't show whether spin–orbit coupling has inverted the bands.", "With spin–orbit coupling a gap in r²SCAN is usually too narrow, unless the bands are inverted, so it needn't be nearer the real one than the gap without.", "r²SCAN can choose the wrong magnetic order, or give one to a crystal that really has none."], "caution": "Some of these results are doubtful; see the notes after them.", "structure": {"cell": {"a": 10.25, "b": 6.003, "c": 6.144, "beta": 124.44}, "sites": [["Ac", "4i", 0.2472, 0, 0.7363], ["Pu", "2a", 0, 0, 0], ["Pu", "2d", 0, 0.5, 0.5], ["N", "4i", 0.2212, 0, 0.1485], ["N", "8j", 0.044, 0.2633, 0.3095]], "relaxed_in": "r²SCAN", "starting_structure": "a calculated one from the Alexandria database"}, "values": {"refractive_index_at_long_wavelengths": 3.01, "electronic_permittivity": 9.09, "refractive_index_at_589_nm": 3.5, "refractive_index_at_589_nm_by_polarisation": {"nearly perpendicular to the bc plane": 3.13, "along b": 3.59, "at 4° from c": 3.77}, "birefringence_at_long_wavelengths": 0.288, "birefringence_at_589_nm": 0.643, "abbe_number": null, "onset_of_direct_absorption_at_1_per_μm_eV": 1.86, "onset_above_band_gap_eV": 0.14, "onset_of_direct_absorption_at_10_per_μm_eV": 2.39, "direct_absorption_at_589_nm_per_μm": 7.9, "efficiency_of_an_ideal_solar_cell_0.5_μm_thick_by_direct_absorption_percent": 25.4}, "ground_state": {"method": "r²SCAN", "program": "dft", "energy_above_hull_meV_per_atom": 0, "magnetic_order": "antiferromagnetic", "kind_of_order_is_decided_in_this_method": false}, "notes_on_the_results": {"notes": ["Every transition is moved up by 1.03 eV, which makes the least direct gap 1.73 eV, as in HSE06. That is also its band gap, to within 0.02 eV.", "The transition across r²SCAN's least direct gap is weak: its Kane energy 2|p|²/m is 0.02 eV, as a mean over polarisations. No transition at that point up to 3.0 eV higher has a mean Kane energy of 1 eV.", "Some polarisation reaches 1 per μm at 1.73 eV, and at 1.93 eV all of them do, a spread of 0.19 eV. The first polarisation lies along c and the last at 57° from a, 66° apart. In between, the strongest absorption falls back to 1.2 per μm, at 1.85 eV.", "Up to 9 eV, the mean ε₂, smoothed by 0.1 eV, has peaks of 7.5 at 4.0 eV, 8.9 at 6.0 eV and 7.9 at 7.5 eV.", "Light of 589 nm lies above the direct gap, so the index there is the real part of a complex one, which we haven't tested and which can change fast with the wavelength. The mean index rises by 0.0975 from 656 to 486 nm, for an Abbe number of 25.5, which doesn't count, since the crystal absorbs at or near those wavelengths.", "Sunlight (AM1.5G) offers 22.0 mA/cm² above the band gap of 1.72 eV, of which a film 500 nm thick on a mirror, with no reflection at its front, absorbs 19.4. With only the radiative loss of a perfect absorber with that gap, a film's efficiency would be 25.4%. That is as uncertain as the absorption near the edge.", "The shift exceeds the gap that it corrects, so the strength of the absorption near the edge is uncertain. Where that absorption is strong, the index is uncertain too, even at long wavelengths. In a magnet one shift for all transitions is crude, and those within an ion's own shell, which colour many such crystals, are missing. With Pu, spin–orbit coupling could lower the edge by anything from almost nothing to about 1.2 eV, and no value from this spectrum is corrected for that. If p, d or f levels of Pu form a band edge, spin–orbit coupling mixes them, which can brighten a weak or forbidden transition, though not one that parity forbids, and can shrink the spread between polarisations. r²SCAN misplaces the f levels of Pu, so the transitions from or to them are unreliable.", "The remaining notes are on the crystal's structure and ground state.", "The ground state's moments on plutonium are the spins alone, without the orbital moments that spin–orbit coupling brings. The real moments on plutonium, and their order, may be quite different, or they may vanish."]}, "run_times": {"this_property": ["HSE06 single point with band energies, 2 runs (20 atoms, 24 k-points, bands at 5 k-points, spin-polarised): 7.1 to 9.2 min each on 32 vCPUs (AMD EPYC).", "PBEsol+U single point, 2 runs (20 atoms, 8 k-points, spin-polarised): 9 to 14 s each on 4 vCPUs (AMD EPYC).", "PBEsol+U search for the lowest filling of the orbitals (20 atoms, 8 k-points, spin-polarised, light settings): 2.2 min on 4 vCPUs (AMD EPYC).", "r²SCAN single point with independent-particle optics, 2 runs (20 atoms, 126 k-points, spin-polarised): 69 s (1 k-point for the optics, 123 empty bands) and 36 min (161 empty bands, k·p interpolation between the k-points) on 16 vCPUs (Intel Xeon).", "Together these used 19 vCPU-hours."]}}